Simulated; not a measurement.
{"property": "formation energy and charge levels of a defect in a 2D semiconductor or insulator", "host": "monolayer phosphorene (black phosphorus)", "formula": "P", "defect": "the atoms of NH on a site of P", "symbol": "NH_P", "series": ["Groups on a site of P, in monolayer phosphorene, with what is put in changing", "Monolayers with NH on the site of an atom, with the host changing"], "method": "Plane-wave PAW DFT in our DFT code, on a free-standing monolayer that repeats only in its plane, with no symmetry and no vibrations. r²SCAN+rVV10 made 111 rough relaxations in a cell of 48 sites at one k-point, from different sites, remade bonds, random moves and net spins, and from the lowest neutral shapes among 120 relaxations in the learned potential PET-MAD and in another. r²SCAN+rVV10 relaxed the lowest few at each charge in the main cell of 144 sites at Γ, and HSE06, which has no dispersion here, relaxed the lowest few of those, and each charge's shape at the next. r²SCAN+rVV10 also tried HSE06's lowest. rev-vdW-DF2 relaxed only r²SCAN+rVV10's lowest, or failing that HSE06's. Each of these three functionals has its own lattice, which is held. Forces were brought under 0.025 eV/Å. The charges from −2 to +2 were tried. The screened hybrid is a single point on HSE06's structure. It is r²SCAN with a share of exact exchange that follows the sheet's calculated screening, from 7% at short range to 100% at long range. Spin–orbit coupling is only in the values that name it, which are single points with any moment along the normal. Each listed charge's lowest state in the main cell was tested by our DFT code's search for lower electronic states. A charged cell is corrected to a lone defect by our own form of the dielectric-slab correction (after Komsa and others, Phys. Rev. X 4, 031044), with r²SCAN+rVV10's static polarisabilities and the far atoms' potentials.", "lab_check_and_known_error": "This kind missed its lab check for levels, sites and ionisation energies, and passed it for the type of doping. The levels were measured by tunnelling in Mo and W dichalcogenides on substrates, while these sheets are free, and are themselves uncertain by 0.1 to 0.35 eV. With spin–orbit shifts added, HSE06's one-electron levels missed 21 measured depths by 0.30 eV on average (14% of the gap, against a mark of 10%), mostly by being shallower, and ordered 87% of clearly different pairs rightly. Its charge transition levels missed 12 by 0.29 eV (15%), the screened hybrid's by 0.27 (14%), and both ordered only 55% rightly. HSE06 had the measured type of doping in 24 of 26 cases, and the site, shape or spin in 10 of 14, some of them measured on thicker crystals, and two hosts' ionisation energies missed by 3% on average. Before doubtful measurements were set aside those were 25 of 29, 10 of 15 and, for three hosts, 6%. No formation energy was checked against a measurement. In r²SCAN+rVV10, and mostly in Mo and W dichalcogenides, a cell about twice as large moved formation energies and levels by 0.02 eV on average (under 1% of the mean energy or gap), though a shallow carrier's can move by 0.2. In that functional VASP repeated 49 formation energies to 0.02 eV on average (0.7% of their mean size), and 99 levels to under 0.01 eV (0.3% of the gap). In 59 cases from across this kind, a search with three times the starts found an HSE06 state that was over 0.1 eV lower (4% of a typical gap) at 10 of 195 charges, by up to 0.85 eV, though at none in a Mo or W dichalcogenide.", "definitions": "A defect counts as named while its guests stay near their sites and no other atom leaves its own by most of a bond. Other defects of the same atoms, such as swaps, weren't searched in full. Charge transition levels are thermodynamic, between the lowest shapes and spins found at each charge, and include the weakly screened energy of charging a sheet in vacuum. Of the band gaps, only the screened hybrid's and G₀W₀'s have that energy too, so a level just beyond another method's edge (a negative depth) can be inside a free sheet's gap. The screened hybrid's depths can be a few tenths of an eV too large, as its gap is mostly wider than G₀W₀'s and lacks spin–orbit coupling. A substrate or a dielectric would narrow the gap, and make donors and acceptors shallower. A carrier spreads over the cell if its mean weight on the outer half of the atoms is over 60% of that on all. A charge that is only such a carrier isn't counted, and a method that doesn't hold a charge has no value for its levels. A defect that is positive at mid-gap acts as a donor, and one that is negative as an acceptor, while a neutral one may still be a deep trap. There two charges are given where a level lies within 0.1 eV, and a neutral defect's spread carrier counts as given up. The screening length is 2π times the in-plane polarisability. One-electron levels are Kohn–Sham eigenvalues above that method's valence band, aligned by the far atoms with no charge correction. They're among the ten bands on either side of the last filled one, less those that spread over the cell. Without spin or spin–orbit coupling each holds two electrons. HSE06's solid reservoirs have r²SCAN+rVV10's cells, which are scaled to its own minimum unless they hold layers, chains or molecules. In a limit that is rich in one of the host's elements, the monolayer sets the other's, and no further compound is considered. A method in which the monolayer is unstable against its elements has no such limits. Heights count from the bent sheet, and nearest atoms are in Å from the defect's middle, with z along the normal. Moments are Hirshfeld's. A small v is a vacancy.", "notes": ["At the charge +2, r²SCAN+rVV10 didn't hold a further hole at the defect.", "At the charge -2, r²SCAN+rVV10 didn't hold a further electron at the defect.", "In HSE06 the charge +1 is stable over less than 0.15 eV, which is within the method's error."], "host_values": {"lattice_constants_Å": {"HSE06": [3.284, 4.583], "r²SCAN+rVV10": [3.288, 4.587], "rev-vdW-DF2": [3.309, 4.541]}, "bonds_in_HSE06_Å": {"P–P": [2.2, 2.23]}, "band_gap_eV": {"HSE06": 1.6, "screened hybrid": 2.15, "r²SCAN+rVV10": 1.03, "rev-vdW-DF2": 0.78, "r²SCAN+rVV10 with spin–orbit coupling": 1.03, "G₀W₀ from r²SCAN, on HSE06's structure": 2.18}, "valence_band_from_the_vacuum_eV": {"HSE06": -5.46, "screened hybrid": -5.76, "r²SCAN+rVV10": -5.2, "rev-vdW-DF2": -5.16, "r²SCAN+rVV10 with spin–orbit coupling": -5.2}, "static_screening_length_in_r²SCAN+rVV10_Å": 32.4}, "formation_energy_when_neutral_eV": {"from N₂ gas, H₂ gas and black P": {"HSE06": 1.05, "r²SCAN+rVV10": 0.8, "rev-vdW-DF2": 0.79}, "with P from the monolayer itself": {"HSE06": 1.06, "r²SCAN+rVV10": 0.9, "rev-vdW-DF2": 0.9}}, "charge_with_the_Fermi_level_at_mid_gap": {"HSE06": "0", "screened hybrid": "0", "r²SCAN+rVV10": "0", "rev-vdW-DF2": "0"}, "charges_stable_within_the_gap": {"HSE06": [1, 0, -1], "screened hybrid": [1, 0, -1]}, "charge_transition_levels": [{"transition": "(+1/0)", "caution": "Some of these results are doubtful; see the notes after them.", "from_the_vacuum_eV": {"HSE06": -5.43, "screened hybrid": -5.5, "r²SCAN+rVV10": -5.5, "rev-vdW-DF2": -5.53, "r²SCAN+rVV10 with spin–orbit coupling": -5.5}, "above_the_valence_band_eV": {"HSE06": 0.02, "screened hybrid": 0.26, "r²SCAN+rVV10": -0.3, "rev-vdW-DF2": -0.37, "r²SCAN+rVV10 with spin–orbit coupling": -0.3}, "below_the_conduction_band_eV": {"HSE06": 1.57, "screened hybrid": 1.89, "r²SCAN+rVV10": 1.33, "rev-vdW-DF2": 1.16, "r²SCAN+rVV10 with spin–orbit coupling": 1.33}, "notes_on_the_results": {"caution": ["In HSE06 at the charge +1 the group has parted, so this level includes breaking its bond."]}}, {"transition": "(0/-1)", "from_the_vacuum_eV": {"HSE06": -4.36, "screened hybrid": -4.4, "r²SCAN+rVV10": -4.41, "rev-vdW-DF2": -4.5, "r²SCAN+rVV10 with spin–orbit coupling": -4.41}, "above_the_valence_band_eV": {"HSE06": 1.1, "screened hybrid": 1.36, "r²SCAN+rVV10": 0.78, "rev-vdW-DF2": 0.66, "r²SCAN+rVV10 with spin–orbit coupling": 0.78}, "below_the_conduction_band_eV": {"HSE06": 0.5, "screened hybrid": 0.79, "r²SCAN+rVV10": 0.25, "rev-vdW-DF2": 0.12, "r²SCAN+rVV10 with spin–orbit coupling": 0.25}}], "agreement_of_the_methods": "HSE06, r²SCAN+rVV10 and rev-vdW-DF2 agree on the sign of the formation energy from the elements, and span 0.26 eV, or 25% of the largest. HSE06, screened hybrid, r²SCAN+rVV10 and rev-vdW-DF2 agree on its charge at mid-gap. From the vacuum, the 4 functionals' (+1/0) levels span 0.10 eV, or 6% of HSE06's gap. From the vacuum, the 4 functionals' (0/-1) levels span 0.14 eV, or 9% of HSE06's gap.", "states": [{"charge": 1, "method": "HSE06", "net_spin_μB": 0, "structure": "One N lies 0.58 Å inwards and 0.30 Å sideways from a site of P, with 3 P at 1.69, 1.80 and 1.82 Å. One H lies 0.80 Å beyond the sheet's outer plane of atoms, leaning from its nearest atom, with 1 P at 1.41 Å. Around a taken site of P, P–P has closed from 3.28 to 2.84 Å and P–P has closed from 3.50 to 2.96 Å. The sheet bends by 0.2 Å across the cell.", "Bader_charges_e": ["N -2.00", "H -0.45"], "one_electron_levels_in_the_gap_eV": {"HSE06": ["1.36: empty, 91% on P, 5% on N", "1.52: empty, 98% on P"], "r²SCAN+rVV10 with spin–orbit coupling": ["0.86 (×2): empty"]}, "charge_correction_eV": 0.61, "nearest_atoms": ["N 0.58 -0.82 0.24", "H -0.58 0.82 1.60", "P -0.84 0.07 0.44", "P 1.99 0.22 0.66", "P 0.60 -1.90 -1.23", "P -2.62 -1.20 0.88", "P 0.58 3.45 0.86", "P 2.22 1.22 -1.33", "P -1.05 1.29 -1.39", "P 3.74 -1.17 0.83", "P -0.99 -3.41 -1.11", "P 2.18 -3.41 -1.10"], "next_states_found": [{"higher_by_eV": {"HSE06": 0.16}, "net_spin_μB": 0, "structure": "One N lies 0.48 Å inwards and 0.26 Å sideways from a site of P, with 1 H at 1.02 Å and 2 P at 1.73 Å. From it, that site's other neighbours are 1 P at 2.97 Å. One H lies 0.34 Å outwards and 0.55 Å sideways from a site of P, with 1 N at 1.02 Å. Around a taken site of P, P–P has closed from 3.50 to 3.07 Å. Of the host's atoms, these have drawn together: P–P from 3.50 to 2.20 Å. The sheet bends by 0.4 Å across the cell."}, {"higher_by_eV": {"HSE06": 0.4}, "net_spin_μB": 0, "structure": "One N lies 0.09 Å inwards and 0.68 Å sideways from a site of P, with 1 H at 1.02 Å and 2 P at 1.74 Å. From it, that site's other neighbours are 1 P at 3.27 Å. One H lies 0.81 Å inwards and 0.05 Å sideways from a site of P, with 1 N at 1.02 Å. The sheet bends by 0.2 Å across the cell."}]}, {"charge": 0, "method": "HSE06", "net_spin_μB": 1, "structure": "One N lies 0.08 Å inwards and 0.68 Å sideways from a site of P, with 1 H at 1.03 Å and 2 P at 1.73 Å. From it, that site's other neighbours are 1 P at 3.22 Å. One H lies 0.81 Å inwards from a site of P, with 1 N at 1.03 Å. The sheet bends by 0.2 Å across the cell.", "largest_moments_μB": ["P 0.42", "P 0.10", "P 0.10"], "Bader_charges_e": ["N -1.79", "H +0.39"], "one_electron_levels_in_the_gap_eV": {"HSE06": ["0.84: down, empty, 90% on P, 8% on H"], "r²SCAN+rVV10 with spin–orbit coupling": ["0.39: empty"]}, "nearest_atoms": ["N 0.00 0.35 0.82", "H 0.00 -0.35 0.06", "P -1.48 1.23 0.96", "P 1.48 1.23 0.96", "P 0.00 -1.60 -1.74", "P 1.62 2.03 -1.12", "P -1.62 2.03 -1.12", "P 3.08 -0.35 0.91", "P -3.08 -0.35 0.91", "P 1.69 -2.82 -1.22", "P -1.70 -2.83 -1.22"], "next_states_found": [{"higher_by_eV": {"HSE06": 0.06}, "net_spin_μB": 1, "structure": "One N lies 0.55 Å inwards and 0.33 Å sideways from a site of P, with 1 H at 1.01 Å and 2 P at 1.73 Å. From it, that site's other neighbours are 1 P at 2.93 Å. One H lies 0.27 Å outwards and 0.54 Å sideways from a site of P, with 1 N at 1.01 Å. The sheet bends by 0.1 Å across the cell."}, {"higher_by_eV": {"HSE06": 0.77}, "net_spin_μB": 1, "structure": "One N lies 0.62 Å inwards and 0.32 Å sideways from a site of P, with 3 P at 1.73, 1.76 and 1.79 Å. One H lies 0.70 Å beyond the sheet's outer plane of atoms, leaning from its nearest atom, with 1 P at 1.41 Å. Around a taken site of P, P–P has closed from 3.50 to 2.83 Å. The sheet bends by 0.3 Å across the cell."}]}, {"charge": -1, "method": "HSE06", "net_spin_μB": 0, "structure": "One N lies 0.73 Å sideways from a site of P, with 1 H at 1.06 Å and 2 P at 1.72 Å. From it, that site's other neighbours are 1 P at 3.10 Å. One H lies 0.75 Å inwards from a site of P, with 1 N at 1.06 Å. The sheet bends by 0.3 Å across the cell.", "Bader_charges_e": ["N -1.86", "H +0.41"], "one_electron_levels_in_the_gap_eV": {"HSE06": ["0.62: filled, 88% on P, 9% on H"], "r²SCAN+rVV10 with spin–orbit coupling": ["0.46 (×2): filled"]}, "charge_correction_eV": 0.61, "nearest_atoms": ["N 0.00 0.37 0.85", "H 0.00 -0.37 0.09", "P 1.49 1.22 0.96", "P -1.49 1.22 0.96", "P 0.00 -1.50 -1.63", "P 1.61 2.03 -1.13", "P -1.61 2.03 -1.13", "P 3.06 -0.39 0.86", "P -3.06 -0.39 0.86", "P 1.68 -2.85 -1.35", "P -1.68 -2.85 -1.35"], "next_states_found": [{"higher_by_eV": {"HSE06": 0.02}, "net_spin_μB": 0, "structure": "One N lies 0.58 Å inwards and 0.46 Å sideways from a site of P, with 1 H at 1.04 Å and 2 P at 1.71 Å. From it, that site's other neighbours are 1 P at 3.09 Å. One H lies 0.18 Å inwards and 0.47 Å sideways from a site of P, with 1 N at 1.04 Å. Around a taken site of P, P–P has closed from 3.50 to 3.07 Å. The sheet bends by 0.3 Å across the cell."}]}], "lowest_neutral_shapes_of_the_search": [{"method": "r²SCAN+rVV10, roughly, in the small cell", "above_the_lowest_eV": 0.0, "net_spin_μB": 1, "structure": "One N lies 0.08 Å inwards and 0.70 Å sideways from a site of P, with 1 H at 1.04 Å and 2 P at 1.73 Å. From it, that site's other neighbours are 1 P at 3.19 Å. One H lies 0.83 Å inwards from a site of P, with 1 N at 1.04 Å."}, {"method": "r²SCAN+rVV10, roughly, in the small cell", "above_the_lowest_eV": 0.05, "net_spin_μB": 1, "structure": "One N lies 0.58 Å inwards and 0.30 Å sideways from a site of P, with 1 H at 1.02 Å and 2 P at 1.73 Å. From it, that site's other neighbours are 1 P at 2.92 Å. One H lies 0.23 Å outwards and 0.53 Å sideways from a site of P, with 1 N at 1.02 Å."}, {"method": "r²SCAN+rVV10, roughly, in the small cell", "above_the_lowest_eV": 0.28, "net_spin_μB": 1, "structure": "One N lies 0.18 Å outwards and 1.09 Å sideways from a site of P, with 2 P at 1.62 Å. From it, that site's other neighbours are 1 P at 3.25 Å. One H lies 0.85 Å inwards and 0.71 Å sideways from a site of P, with 1 P at 1.42 Å."}, {"method": "r²SCAN+rVV10, roughly, in the small cell", "above_the_lowest_eV": 0.59, "net_spin_μB": 1, "structure": "One N lies 0.60 Å inwards and 0.30 Å sideways from a site of P, with 3 P at 1.72, 1.79 and 1.81 Å. One H lies 0.70 Å beyond the sheet's outer plane of atoms, leaning from its nearest atom, with 1 P at 1.41 Å. Around a taken site of P, P–P has closed from 3.51 to 2.85 Å. The sheet bends by 0.2 Å across the cell."}], "run_times": ["r²SCAN+rVV10 single point in our DFT code (48 atoms): 12 s on 4 vCPUs (AMD EPYC).", "r²SCAN+rVV10 rough relaxations of the search, up to eight in turn, in our DFT code, 19 runs (49 atoms): 85 to 1,190 s each on 4 vCPUs (AMD EPYC, Intel Xeon).", "relaxations with a learned potential, and not DFT (49 atoms): 8 s on one shared H100.", "relaxations with the learned potential PET-MAD, and not DFT (49 atoms): 87 s on 16 vCPUs (Intel Xeon).", "r²SCAN+rVV10 single point in our DFT code, 5 runs (144 to 145 atoms): 41 to 106 s each on 16 vCPUs (AMD EPYC).", "r²SCAN+rVV10 relaxation in our DFT code, 16 runs (145 atoms): 85 to 691 s each on 16 vCPUs (AMD EPYC, Intel Xeon).", "HSE06 single point in our DFT code (144 atoms): 12 s on one H200.", "HSE06 relaxation in our DFT code, 7 runs (145 atoms): 13 to 41 s each on one H200.", "HSE06 relaxation in our DFT code (145 atoms): 590 s on 16 vCPUs (Intel Xeon).", "HSE06 search for a lower electronic state in our DFT code (145 atoms): 41 s on one H100.", "r²SCAN+rVV10 search for a lower electronic state in our DFT code, 4 runs (145 atoms): 129 to 649 s each on 16 vCPUs (AMD EPYC, Intel Xeon).", "screened hybrid single point in our DFT code (144 atoms): 36 s on one H200.", "screened hybrid single point with a search for a lower electronic state in our DFT code, 3 runs (145 atoms): 52 to 110 s each on one H200.", "rev-vdW-DF2 single point in our DFT code (144 atoms): 42 s on 16 vCPUs (AMD EPYC).", "rev-vdW-DF2 relaxation with a search for a lower electronic state in our DFT code, 3 runs (145 atoms): 218 to 599 s each on 16 vCPUs (Intel Xeon).", "r²SCAN+rVV10 spin–orbit single point in our DFT code (144 atoms): 17 s on one H200.", "r²SCAN+rVV10 spin–orbit single point with a search for a lower electronic state in our DFT code, 3 runs (145 atoms): 12 to 30 s each on one H200.", "HSE06 search for a lower electronic state in our DFT code, 2 runs (145 atoms): 32 to 40 s each on one H200.", "HSE06 search for a lower electronic state in our DFT code, 2 runs (145 atoms): 654 to 1,308 s each on 32 vCPUs (AMD EPYC, Intel Xeon).", "r²SCAN+rVV10 search for a lower electronic state in our DFT code, in which at least one calculation stopped for want of memory (145 atoms): 341 s on 16 vCPUs (Intel Xeon).", "r²SCAN+rVV10 search for a lower electronic state in our DFT code (145 atoms): 13 s on one H200."]}